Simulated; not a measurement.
{"step": "Zn(C2H5)F* → Zn(C2H5)* + F*", "face": "Rh(111)", "about": "Part of a network of reactions for the thermal atomic layer deposition of Rh on itself. The slab was cut from the crystal at rev-vdW-DF2's lattice (a = 3.811 Å), and is 6.6 Å thick, with its lowest 50% of atoms held. In rev-vdW-DF2's tests of this slab with Cl, CO and an adatom, a finer k-mesh than the energies' moved an energy of adsorption by up to 0.01 eV (0.6%), a wider cell (where the site was the same) by 0.04 eV (2.1%), and more held layers by 0.06 eV (3.0%), where the percentages are of those energies' mean size. The clean slab has no moment in rev-vdW-DF2, but r²SCAN+rVV10 has a magnetic state that is 3 meV an atom lower, which isn't used.", "method": "Plane-wave PAW DFT in our DFT code. rev-vdW-DF2 made the structures and vibrations, from starts that learned potentials proposed, and r²SCAN+rVV10, optB88-vdW and RPBE are single points on those structures. optB88-vdW is close kin to rev-vdW-DF2, so their agreement shows little, and RPBE has no dispersion, so it binds large fragments too weakly. A star marks what is adsorbed. Each fragment is alone in its cell on a clean face, where a film that grows is crowded and rough. Energies are electronic, with no zero-point energy unless they say so. The slab is Rh64, with its lowest 32 atoms held, in a cell of 1.01 nm² by 25 Å, with a dipole correction. Its k-mesh is 2×2 shifted for structures and 3×3 shifted for energies, which are extrapolated from a Gaussian smearing of 0.2 eV. Each energy had a search for lower electronic states. rev-vdW-DF2's also tested for a magnet, and the other methods have spin only where it found one. Wavenumbers are with the slab held still, so by the reduced mass the stretch of a bond to one of its atoms is too low, by up to about half where that atom is much the lighter. Reactants and products are each at their lowest found, and apart, from runs that aren't among those timed here. Free molecules and solids were relaxed in rev-vdW-DF2 too, in cells and meshes of their own, and each method has one cutoff for them and the slab. Atoms count as bonded within 1.22 times the sum of their covalent radii plus 0.1 Å, and hollows of different stacking aren't told apart.", "search": "The learned potential PET-MAD began 18 scans and 40 guesses with the bonds half made, and refined the lowest, which it also tried at 24 other places. Another learned potential climbed from 32 copies of the lowest tops. DFT tried 5 of the lowest paths, and a lower one may exist. Moves between sites and conformers are taken to be faster than the step. One calculator jumped between all these structures, which is the likely cause of any warning on its trajectory's energy.", "known_errors": ["Against 15 barriers of small molecules on Ru, Rh, Ir and NiAl, derived from measurements (three are those of functionals that match molecular beams, one of them RPBE), the mean absolute error was 0.41 eV (46% of the mean size) in rev-vdW-DF2, 0.50 (55%) in r²SCAN+rVV10, 0.35 (39%) in optB88-vdW and 0.16 (18%) in RPBE. On average rev-vdW-DF2 put the 7 from the gas 0.56 eV (77%) too low, the 5 splittings on the surface 0.29 eV (31%) too low and the 3 recombinations 0.28 eV (22%) too high. In rev-vdW-DF2, 29 differences between them of over 0.2 eV (0.87 on average) were 58% off, and 86% had the right sign. So rev-vdW-DF2 missed our pass mark (0.2 eV and 25%, with differences under 50% off and 85% right in sign). RPBE met it. Trends between faces are barely tested. No measured case had a halogen, a precursor or a large ligand, or was on Mo or a silicide.", "In all 26 whole reactions that were checked against tabulated enthalpies (of metal halides, carbonyls and RuO₄), all four methods put the way from the gaseous precursor to the film too far uphill, by a mean 1.6 to 1.9 eV a molecule (47% to 57% of the mean size). Their spread doesn't show this error, and how it's shared among the steps is unknown.", "A random 162 steps were searched again on PET-MAD alone, about three times as hard and from another seed. In rev-vdW-DF2 its top was over 0.1 eV lower (about 14% of a typical barrier) in 24, and that much higher in 11. Only 10 of the lower ones were converged saddles that lead to the products, and those were at most 0.5 eV lower.", "As a test of the program alone, VASP made r²SCAN+rVV10 single points on the same structures for 1099 steps of smaller fragments without spin. Its barriers differed from our DFT code's by a mean 0.004 eV (0.6% of their mean size), and by at most 0.03."], "outcome": "The top is a saddle that was converged on DFT's forces, with a negative curvature along its mode. DFT relaxations from its two sides gave the structures before and after it. Those could stop at 0.05 eV/Å, so either may be a shelf and no true minimum.", "top_above_the_reactants_eV": {"rev-vdW-DF2": 0.23, "r²SCAN+rVV10": 0.27, "optB88-vdW": 0.24, "RPBE": 0.14, "range": "0.13 eV, 59% of their mean size (0.04 eV without RPBE)"}, "top_above_the_free_molecule_eV": {"rev-vdW-DF2": -1.06, "r²SCAN+rVV10": -1.46, "optB88-vdW": -1.13, "RPBE": -0.18, "range": "1.28 eV, 134% of their mean size (0.40 eV without RPBE)", "signs": "agree"}, "reaction_energy_eV": {"rev-vdW-DF2": 0.15, "r²SCAN+rVV10": 0.18, "optB88-vdW": 0.18, "RPBE": 0.03, "range": "0.15 eV, 111% of their mean size (0.03 eV without RPBE)", "signs": "too near zero to tell"}, "rates": {"about": "By transition-state theory, at kT/h over the highest in free energy of the top and the two sides, with no tunnelling, diffusion or count of equivalent paths. Where two fragments meet, a constant is per site, and is to be multiplied by both coverages. The adsorbate's atoms vibrate harmonically on a rigid slab, with imaginary modes and those under 50 cm⁻¹ raised to that, which understates the entropy of what is loosely bound.", "°C": [200, 300, 400], "forward": {"rev-vdW-DF2_zero_point_change_to_the_top_eV": 0.0, "rev-vdW-DF2_prefactor_over_the_top_at_300_°C_per_s": "7.5e+12", "log10_rate_constant_per_s": {"rev-vdW-DF2": [10.4, 10.8, 11.2], "r²SCAN+rVV10": [10.0, 10.6, 10.9], "optB88-vdW": [10.3, 10.8, 11.1], "RPBE": [11.3, 11.6, 11.8], "range": [1.3, 1.0, 0.9], "range_without_RPBE": [0.4, 0.2, 0.3]}}, "backward": {"rev-vdW-DF2_zero_point_change_to_the_top_eV": -0.01, "rev-vdW-DF2_prefactor_over_the_top_at_300_°C_per_s": "3.9e+12", "log10_rate_constant_per_s": {"rev-vdW-DF2": [11.9, 12.0, 12.1], "r²SCAN+rVV10": [11.8, 12.0, 12.1], "optB88-vdW": [12.0, 12.1, 12.2], "RPBE": [11.5, 11.7, 11.8], "range": [0.5, 0.4, 0.4], "range_without_RPBE": [0.2, 0.1, 0.1]}}, "from_the_gas": {"about": "Of an ideal gas that is trapped at every collision, and then either leaves or takes this step, on 15 sites a nm².", "collisions_per_site_and_s_at_10_Pa": [7600.0, 6900.0, 6400.0], "log10_chance_per_collision": {"rev-vdW-DF2": [0.0, 0.0, 0.0], "r²SCAN+rVV10": [0.0, 0.0, 0.0], "optB88-vdW": [0.0, 0.0, 0.0], "RPBE": [-1.8, -1.9, -2.0], "range": [1.8, 1.9, 2.0], "range_without_RPBE": [0.0, 0.0, 0.0]}}}, "in_rev-vdW-DF2": {"apart": {"Zn(C2H5)F*": "Zn to 3 Rh; F to 1 Rh", "Zn(C2H5)*": "Zn to 3 Rh", "F*": "F to 3 Rh"}, "along_the_path": {"before": {"eV_against_the_top_on_the_structures_mesh": -0.19, "parting_Zn1–F9_Å": 1.99, "bonded": "Zn to 3 Rh; F to 1 Rh"}, "top": {"eV_against_the_top_on_the_structures_mesh": 0.0, "parting_Zn1–F9_Å": 2.39, "bonded": "Zn to 3 Rh; F to 2 Rh"}, "after": {"eV_against_the_top_on_the_structures_mesh": -0.04, "parting_Zn1–F9_Å": 3.07, "bonded": "Zn to 3 Rh; F to 3 Rh"}}, "at_the_top": {"bonds_to_the_slab_Å": {"Zn1–Rh(s)": [2.61, 2.64, 2.68], "F9–Rh(s)": [2.24, 2.25]}, "own_bonds_Å": {"Zn1–C2": 1.98, "C2–H3": 1.1, "C2–H4": 1.1, "C2–C5": 1.52, "C5–H6": 1.1, "C5–H7": 1.1, "C5–H8": 1.1}, "bader_charge_e": -0.23, "bader_charges_e": {"Zn1": 0.63, "C2": -0.24, "H3": 0.01, "H4": 0.01, "C5": 0.04, "H6": -0.01, "H7": -0.01, "H8": -0.0, "F9": -0.65}, "work_function_eV": {"clean": 5.43, "with_it": 5.25}, "d_band_centre_of_the_bonded_atoms_when_clean_eV": -1.77, "largest_move_of_a_slab_atom_Å": 0.05, "wavenumbers_cm-1": "25i 22 47 54 55 72 86 141 217 225 294 489 611 885 920 989 1102 1202 1361 1403 1439 1440 2912 2952 2970 2986 3012", "structure_Å": "Zn1 0.00 0.00 2.13; C2 0.05 0.64 4.00; H3 -0.82 0.19 4.48; H4 0.96 0.20 4.44; C5 0.04 2.16 4.06; H6 0.91 2.60 3.54; H7 -0.86 2.59 3.60; H8 0.08 2.51 5.11; F9 -1.28 -1.98 1.79; Rh(s) 1.43 0.67 0.01; Rh(s) 0.07 -1.67 0.03; Rh(s) -1.31 0.71 -0.02; Rh(s) -2.65 -1.65 0.04"}}, "notes": ["No barrier was sought between the gas and its adsorbed state."], "run_times": ["a search for a fragment's poses with the learned potential PET-MAD (73 atoms): 488 s on 16 vCPUs (AMD EPYC).", "a search for a step's saddles with the learned potential PET-MAD (73 atoms): 690 s on 16 vCPUs (AMD EPYC).", "rev-vdW-DF2 search for a saddle and its ends in our DFT code, with the learned potential PET-MAD choosing the steps, 2 runs (73 atoms): 354 to 1,133 s each on 16 vCPUs (AMD EPYC).", "rev-vdW-DF2 relaxation of a slab in our DFT code (64 atoms): 27 s on 16 vCPUs (AMD EPYC).", "rev-vdW-DF2 single point on a slab in our DFT code, with a search for lower electronic states, 3 runs (64 to 73 atoms): 18 to 472 s each on 16 vCPUs (AMD EPYC, Intel Xeon).", "r²SCAN+rVV10 single point on a slab in our DFT code, with a search for lower electronic states, 2 runs (64 to 73 atoms): 101 to 193 s each on 16 vCPUs (AMD EPYC).", "optB88-vdW single point on a slab in our DFT code, with a search for lower electronic states, 2 runs (64 to 73 atoms): 40 to 86 s each on 16 vCPUs (AMD EPYC, Intel Xeon).", "RPBE single point on a slab in our DFT code, with a search for lower electronic states, 2 runs (64 to 73 atoms): 29 to 145 s each on 16 vCPUs (AMD EPYC, Intel Xeon).", "searches for saddles and their ends with a learned potential, and not DFT (73 atoms): 15 s on one shared H100.", "rev-vdW-DF2 force constants of an adsorbate by finite differences in our DFT code, 2 runs (73 atoms): 356 to 567 s each on 16 vCPUs (AMD EPYC)."]}